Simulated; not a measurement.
{"material": "amorphous Ge₃₉Te₃₄S₂₇", "family": "infrared chalcogenide glasses", "design": {"base": "Ge", "second": "Te", "second_percent": 34, "third": "S", "third_percent": 27, "fourth": null, "fourth_percent": 0}, "nominal_atomic_percent": {"Ge": 39.0, "S": 27.0, "Te": 34.0}, "method": "A learned potential (a NEP) cooled 6 melts of about 100 atoms (starting temperature 1200 K) at 0.7 K/ps, under 0.3 GPa, and another, PET-MAD, annealed them. r²SCAN+rVV10 then relaxed each glass's atoms and volume at 0 K. The melts were cooled under a load, which was chosen to bring six trial glasses near their measured densities. So fast a quench leaves more disorder than a real glass has, and the composition may really crystallise or unmix. The cells were relaxed in r²SCAN+rVV10 at one k-point, without spin, first by VASP and then more tightly by our DFT code, which moved a cell's atoms by up to 0.66 Å. The density, the neighbours, the spectrum and HSE06's levels are our DFT code's, of the cells as it left them. The moduli, the formation energy and any dielectric constant are VASP's, of the cells as VASP had left them. A cell counts as relaxed if no force is over 0.15 eV/Å. A learned potential proposes how the ions follow a strain or a field, and directions in which it slides are pinned. That can leave one cell's modulus a fifth too high. The moduli are Voigt's averages, an upper bound. Neighbours are counted within 0.4 Å of the sum of their covalent radii but not across four-membered rings, and their means are over the atoms. The mean bond length averages each kind of bond's median. The formation energy is from the elements' crystals and molecules, whose runs had their own cutoff and k-meshes, with no correction. The electrons' responses are plain r²SCAN's. The spectrum is our DFT code's, of independent electrons on a 2×2×2 mesh, with the empty bands raised by HSE06's shift. Tauc's line is fitted where α is 100,000 to 400,000 per cm. The index is at 1550 nm, from that spectrum alone. The index leaves out the defects' absorption, below the Tauc gap or under 0.25 eV in r²SCAN. From that cut up to the foot of the range of Tauc's fit, or to 0.2 eV above the cut if that is higher, ε₂ is capped by a curve of Tauc's form, (1 − cut/E)², which is scaled to meet the spectrum there, so that ε₂ falls to zero with no step. That shape is a choice. The index's standard error holds the cut and the cap still. A nearly gapless cell's index can be a fifth from the others'. In plain r²SCAN the mean gap of the cells is 0.56 eV at Γ, but 0.38 eV on the spectrum's mesh, so a gap at Γ can overstate a cell's band gap.", "check_against_measurements": {"summary": "Against measurements on chalcogenide films and glasses, this method's mean error, and its root-mean-square error in a change, were: density 3% low and 4% (32 cases, and 1 with no value); Young's modulus 14% low and 20% (32 cases); index 7% high and 11% (18 cases); dielectric constant κ 4% high and 24% (8 cases, and 2 with no value); Tauc gap 22% low and 29% (27 cases). Over amorphous materials of all sorts, they were 1% high and 2% for 50 bond lengths, and 1% high and 13% for 53 coordination numbers. Between like materials the Tauc gap did no better than predicting no change. There were too few cases to judge dielectric constant κ. No formation energy or thermal conductivity was compared. The check didn't have the cap on the spectrum, or our DFT code's relaxation, spectra and levels, so the errors with those are untested.", "properties": {"density": {"bar": "met", "least_change_taken_as_resolved": "10%"}, "Young's modulus": {"bar": "missed, with an error in a change of 20%, against a bar of 13% and 44% for predicting no change", "least_change_taken_as_resolved": "22%"}, "refractive index": {"bar": "missed, with an error in a change of 11%, against a bar of 3.5% and 22% for predicting no change", "least_change_taken_as_resolved": "13%"}, "mean bond length": {"bar": "missed, with an error in a change of 2.7% among films, against a bar of 2% and 22% for predicting no change", "least_change_taken_as_resolved": "4%"}, "mean coordination number": {"bar": "missed, with an error in a change of 13% (15% among films), against a bar of 10% and 69% for predicting no change", "least_change_taken_as_resolved": "17%"}}, "failed": {"Tauc gap, between like materials": "an error in a change of 29%, against a bar of 9% and 24% for predicting no change"}}, "density_g_per_cm3": {"mean": 4.532, "standard_error": 0.019, "cells": 6}, "youngs_modulus_gpa": null, "refractive_index": {"mean": 3.401, "standard_error": 0.034, "cells": 6}, "static_dielectric_constant": {"mean": 15.59, "standard_error": 0.435, "cells": 2}, "tauc_gap_ev": {"mean": 0.753, "standard_error": 0.027, "cells": 6}, "mean_coordination": {"mean": 2.757, "standard_error": 0.011, "cells": 6}, "mean_bond_length_angstrom": {"mean": 2.478, "standard_error": 0.004, "cells": 6}, "formation_energy_ev_per_atom": {"mean": -0.081, "standard_error": 0.004, "cells": 6}, "reuss_lower_bound_on_youngs_modulus_gpa": null, "neighbours": {"Ge": {"Ge": {"number": 0.453, "median_distance_angstrom": 2.535}, "S": {"number": 1.457, "median_distance_angstrom": 2.254}, "Te": {"number": 1.731, "median_distance_angstrom": 2.637}}, "S": {"Ge": {"number": 2.105, "median_distance_angstrom": 2.254}}, "Te": {"Ge": {"number": 1.985, "median_distance_angstrom": 2.637}, "Te": {"number": 0.275, "median_distance_angstrom": 2.789}}}, "spectrum": {"note": "Near and below the gap it includes the defect states that so fast a quench leaves. There one cell's transition can dominate, and so coarse a mesh can exaggerate it.", "photon_energy_ev": [0.3, 0.8, 1.3, 1.8, 2.3, 2.8, 3.3, 3.8], "epsilon_2": [0.0, 1.403, 3.367, 5.725, 7.338, 8.462, 9.168, 9.87]}, "each_cells_hse06_gap_between_levels_at_gamma_ev": [1.065, 0.834, 0.622, 0.634, 0.827, 1.162], "hse06_shift_of_the_spectrum_ev": 0.373, "each_cells_refractive_index": [3.243, 3.375, 3.438, 3.411, 3.469, 3.462], "notes_on_the_results": {"why_null": "Values of youngs_modulus_gpa and reuss_lower_bound_on_youngs_modulus_gpa that aren't known to be sound are left out.", "remarks": ["Cell 3 gave no response to a field. As VASP had left it, its gap in r²SCAN is under 0.25 eV, which is too narrow for a finite field.", "Cell 4 gave no response to a field. As VASP had left it, its ε∞ was very uneven or far too large, as a level in the gap can make it, and is left out.", "HSE06's highest filled and lowest empty levels at Γ may be a defect's.", "HSE06's shift is how much further apart it puts the six levels on each side of the gap, on average, than r²SCAN does.", "Tauc's line is fitted to the cells' mean r²SCAN spectrum of independent electrons, raised by HSE06's shift, where α is 100,000 to 400,000 cm⁻¹.", "The cells that have a spectrum have a mean density of 4.532 g/cm³.", "These cells' mean spectrum absorbs at the index's wavelength (α is about 20,000 cm⁻¹, before any cap), so that figure is the real part.", "The index depends on the place and the shape of its cut. With a linear ramp from 0.2 eV below the cut to 0.2 eV above it, in place of the cap, it would be 3.487."]}, "run_times": ["melt and quench on a learned NEP in LAMMPS, and an anneal on PET-MAD-S 1.6, 6 runs (100 atoms): 951 to 1,048 s each on 4 vCPUs (AMD EPYC).", "r²SCAN+rVV10 relaxation in our DFT code, 6 runs (100 atoms): 63 to 211 s each on 8 vCPUs (AMD EPYC, Intel Xeon).", "r²SCAN optical spectrum and HSE06 levels in our DFT code, 6 runs (100 atoms): 92 to 228 s each on 16 vCPUs (AMD EPYC, Intel Xeon)."]}